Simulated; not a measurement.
{"formula": "La5Ni2Al3", "space_group": "Cmcm", "property": "surface energy and work function", "of": {"face": "(1 1 0)", "termination": "La, with La2Al at 0.53 Å beneath it as cut"}, "method": {"name": "r²SCAN on a slab", "program": "dft", "known_error": "In our r²SCAN tests, work functions were 0.2 eV too low on average and up to 0.7 (37 faces of 16 crystals), and five elements' mean surface energies within 21% of measurement; compounds' are untested."}, "notes": ["The slab has no spin, so any moment that Ni would take up at the face is left out.", "The surface stress is rough: in our test on one face of a metal, it went from 0.8 to 1.9 N/m with the mesh and the thickness.", "The cut breaks 16.9 La–Al (3.27 to 3.71 Å), 16.9 La–La (3.41 to 4.17 Å) and 4.8 La–Ni (2.96 Å) bonds per nm², for the two new faces together.", "The slab is bare and stoichiometric. A learned potential (PET-OMat) chose its cut and starting positions, from which r²SCAN relaxed it. A reconstruction may have been missed, and no other thickness was tried."], "values": {"surface_energy_J_per_m2": 0.89, "work_function_eV": 2.54, "tensile_surface_stress_averaged_over_directions_N_per_m": 1.0, "outer_atoms_move_out_from_slab_middle_A": {"La": -0.04}}, "structure": {"cell": {"a": 14.283, "b": 6.885, "c": 10.439}, "sites": [["La", "4c", 0, 0.1051, 0.25], ["La", "8e", 0.3751, 0, 0], ["La", "8g", 0.2168, 0.7552, 0.25], ["Ni", "8f", 0, 0.1699, 0.5606], ["Al", "4c", 0, 0.6209, 0.25], ["Al", "8e", 0.1459, 0, 0]], "relaxed_in": "r²SCAN", "starting_structure": "a calculated one from the Materials Project", "slab": {"atoms": 40, "thickness_A": 12.4, "surface_cell": {"a": 7.93, "b": 10.44, "gamma": 90.0}}}, "ground_state": {"method": "r²SCAN", "program": "dft", "energy_above_hull_meV_per_atom": 3, "magnetic_order": "none"}, "run_times": {"this_property": ["The learned potential PET-OMat, first guess at the structure, which DFT may not use (20 atoms): 8 s on 4 vCPUs (AMD EPYC).", "The learned potential PET-OMat, screening and relaxations of candidate slabs, 3 runs (at most 112 atoms): from 33 s (1 face) to 6.1 min (14 faces) on 16 vCPUs (AMD EPYC), summing to 7.7 min.", "r²SCAN relaxation in a fixed cell, 3 runs (cell with vacuum): from 55 s (20 atoms, 36 k-points, 5 steps) to 96 s (40 atoms, 24 k-points, 5 steps) on 16 vCPUs (AMD EPYC), summing to 4.1 min.", "r²SCAN single point, 6 runs: from 31 s (20 atoms, 448 k-points) to 1.8 min (40 atoms, 48 k-points, cell with vacuum) on 16 vCPUs (AMD EPYC), summing to 7.0 min.", "Together these used 5.0 vCPU-hours.", "These runs were for 3 cuts of its faces together."]}}